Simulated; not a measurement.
{"formula": "YAu6Si2", "space_group": "P4/mmm", "property": "optical response and colour of a metal", "method": {"name": "r²SCAN", "program": "dft", "known_error": "In our tests on 21 metals, its reflectance near 633 nm missed the measured one by 4 percentage points in the median, but by 19 to 28 in copper, TiN and AuAl₂, and in an earlier test by 38 in VN."}, "notes": ["The spectrum is that of independent particles, without local fields or spin–orbit coupling. The free electrons' damping isn't calculated, but taken as 0.1 eV. The transitions between bands are smeared by 0.1 eV, and their lifetimes, which would smooth peaks and dips, are left out.", "A reflectance is a flat surface's at normal incidence, and the colour is that of its mirror reflection in daylight. They and ε are means over polarisations. The film is free-standing and has that mean ε, and the sunlight is AM1.5G. The sphere is far smaller than the wavelength, and a value for a range is a mean over photon energy. The dip is the lowest clear local minimum from 390 to 750 nm, and its place is only rough.", "r²SCAN puts the filled d bands of Au too high, so any transitions from them begin too low, in a true metal by some tenths of an eV.", "The lowest plasmon is taken as the first energy at which ε₁ rises through zero with an ε₂ under 2, or under 5 if that zero is sharp. The strongest peak of energy loss can lie far higher. Over 8 eV ε₁ often grazes zero, so the plasmon can be many eV wide, and another zero could have counted. Its energy hasn't been tested against measurement."], "structure": {"cell": {"a": 4.301, "c": 8.779}, "sites": [["Y", "1a", 0, 0, 0], ["Au", "1b", 0, 0, 0.5], ["Au", "1d", 0.5, 0.5, 0.5], ["Au", "4i", 0, 0.5, 0.27], ["Si", "2h", 0.5, 0.5, 0.1312]], "relaxed_in": "r²SCAN", "starting_structure": "a calculated one from the Alexandria database"}, "values": {"unscreened_plasma_energy_of_free_electrons_eV": 5.27, "least_unscreened_plasma_energy_over_polarisations_eV": 5.15, "polarisation_of_plasmon_and_onset": "none, as they are those of the mean ε", "lowest_plasmon_eV": 12.29, "interband_onset_eV": null, "reflectance_percent": {"450 nm": 50, "550 nm": 51, "633 nm": 58, "650 nm": 60}, "permittivity_at_633_nm": {"ε1": -6.3, "ε2": 14}, "dip_in_reflectance": {"wavelength_nm": 480, "reflectance_percent": 48}, "interband_ε2": {"0.5 eV": 102, "0.75 eV": 44, "1 eV": 29, "1.25 eV": 26, "1.5 eV": 21, "2 eV": 13, "3 eV": 14, "5 eV": 5.3}, "plasmonic_quality_−ε1/ε2_at_633_nm": 0.46, "colour_CIELAB": {"L*": 77, "a*": 4, "b*": 2, "C*": 4}, "sunlight_absorbed_by_an_opaque_piece_percent": 36, "daylight_through_a_10_nm_film_percent": 31, "width_of_hyperbolic_range_eV": 0.0, "absorption_of_a_small_sphere_in_water_um2_per_um3": {"400 to 700 nm": 18, "700 to 1350 nm": 5.0}, "mean_interband_ε2_from_800_to_2500_nm": 38}, "ground_state": {"method": "r²SCAN", "program": "dft", "energy_above_hull_meV_per_atom": 10, "magnetic_order": "none"}, "notes_on_the_results": {"notes": ["The free electrons' plasma energy is 5.27 eV (5.3 across c and 5.1 along c). The mean ε₁ first rises through zero at 6.24 eV, but with an ε₂ of 4.5 that is too damped to count as a plasmon. With such a loss a zero counts only if its width is under a fifth of its energy, and this one's width is 4.58 eV. The lowest zero that is sharp, or has little loss, is the plasmon at 12.29 eV.", "The mean ε₂ of the transitions between bands is already over 1 at 0.3 eV, the lowest energy that is looked at, so no onset is given. A clear window, in which it stays under 1 just above the plasmon, is looked for only where the plasmon lies under 5 eV.", "At 633 nm, depending on the polarisation, it reflects 56% across c and 62% along c, a contrast of 6 points.", "The absorption of a small sphere of it in water has no strong, clear peak between 0.5 and 5 eV, but rises to 80 μm² per μm³ by 5 eV. The sphere's plasmon needs ε₁ near −3.5 and a small ε₂.", "From 5.75 eV to 7.27 eV, ε₁ is negative for one polarisation and positive for another, and that is the widest of several such stretches. But to count as hyperbolic it has to be larger in size than ε₂ in both, and no such range is 0.05 eV wide. Within that stretch it comes nearest at 6.14 eV, where ε is −0.54 + 4.7i across c and 0.52 + 4.3i along c."]}, "run_times": {"this_property": ["r²SCAN single point with independent-particle optics (9 atoms, 384 k-points, 53 empty bands, k·p interpolation between the k-points): 29 min on 4 vCPUs (Intel Xeon)."]}}